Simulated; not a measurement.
{"step": "CCHCCHCHO* → CCHCCHCO* + H*", "face": "Ru(0001)", "about": "Part of a network of reactions for the thermal atomic layer deposition of Ru on itself. The slab was cut from the crystal at rev-vdW-DF2's lattice (a = 2.711, c = 4.276 Å), and is 6.4 Å thick, with its lowest 50% of atoms held. In rev-vdW-DF2's tests of this slab with Cl, CO and an adatom, a finer k-mesh than the energies' moved an energy of adsorption by up to 0.01 eV (0.5%), a wider cell (where the site was the same) by 0.01 eV (0.6%), and more held layers by 0.07 eV (3.3%), where the percentages are of those energies' mean size.", "method": "Plane-wave PAW DFT in our DFT code. rev-vdW-DF2 made the structures and vibrations, from starts that learned potentials proposed, and r²SCAN+rVV10, optB88-vdW and RPBE are single points on those structures. optB88-vdW is close kin to rev-vdW-DF2, so their agreement shows little, and RPBE has no dispersion, so it binds large fragments too weakly. A star marks what is adsorbed. Each fragment is alone in its cell on a clean face, where a film that grows is crowded and rough. Energies are electronic, with no zero-point energy unless they say so. The slab is Ru64, with its lowest 32 atoms held, in a cell of 1.02 nm² by 22.5 Å, with a dipole correction. Its k-mesh is 2×2 shifted for structures and 3×3 shifted for energies, which are extrapolated from a Gaussian smearing of 0.2 eV. Each energy had a search for lower electronic states. rev-vdW-DF2's also tested for a magnet, and the other methods have spin only where it found one. Wavenumbers are with the slab held still, so by the reduced mass the stretch of a bond to one of its atoms is too low, by up to about half where that atom is much the lighter. Reactants and products are each at their lowest found, and apart, from runs that aren't among those timed here. Atoms count as bonded within 1.22 times the sum of their covalent radii plus 0.1 Å, and hollows of different stacking aren't told apart.", "search": "The learned potential PET-MAD began 18 scans and 40 guesses with the bonds half made, and refined the lowest, which it also tried at 24 other places. Another learned potential climbed from 32 copies of the lowest tops. DFT tried 1 of the lowest paths, and a lower one may exist. Moves between sites and conformers are taken to be faster than the step. One calculator jumped between all these structures, which is the likely cause of any warning on its trajectory's energy.", "known_errors": ["Against 15 barriers of small molecules on Ru, Rh, Ir and NiAl, derived from measurements (three are those of functionals that match molecular beams, one of them RPBE), the mean absolute error was 0.41 eV (46% of the mean size) in rev-vdW-DF2, 0.50 (55%) in r²SCAN+rVV10, 0.35 (39%) in optB88-vdW and 0.16 (18%) in RPBE. On average rev-vdW-DF2 put the 7 from the gas 0.56 eV (77%) too low, the 5 splittings on the surface 0.29 eV (31%) too low and the 3 recombinations 0.28 eV (22%) too high. In rev-vdW-DF2, 29 differences between them of over 0.2 eV (0.87 on average) were 58% off, and 86% had the right sign. So rev-vdW-DF2 missed our pass mark (0.2 eV and 25%, with differences under 50% off and 85% right in sign). RPBE met it. Trends between faces are barely tested. No measured case had a halogen, a precursor or a large ligand, or was on Mo or a silicide.", "A random 162 steps were searched again on PET-MAD alone, about three times as hard and from another seed. In rev-vdW-DF2 its top was over 0.1 eV lower (about 14% of a typical barrier) in 24, and that much higher in 11. Only 10 of the lower ones were converged saddles that lead to the products, and those were at most 0.5 eV lower.", "As a test of the program alone, VASP made r²SCAN+rVV10 single points on the same structures for 1099 steps of smaller fragments without spin. Its barriers differed from our DFT code's by a mean 0.004 eV (0.6% of their mean size), and by at most 0.03."], "outcome": "The top is a saddle that was converged on DFT's forces, with a negative curvature along its mode. DFT relaxations from its two sides gave the structures before and after it. Those could stop at 0.05 eV/Å, so either may be a shelf and no true minimum.", "top_above_the_reactants_eV": {"rev-vdW-DF2": 0.17, "r²SCAN+rVV10": 0.15, "optB88-vdW": 0.27, "RPBE": 0.24, "range": "0.12 eV, 58% of their mean size (0.12 eV without RPBE)"}, "reaction_energy_eV": {"rev-vdW-DF2": -0.36, "r²SCAN+rVV10": -0.39, "optB88-vdW": -0.26, "RPBE": -0.28, "range": "0.13 eV, 40% of their mean size (0.13 eV without RPBE)", "signs": "agree"}, "rates": {"about": "By transition-state theory, at kT/h over the highest in free energy of the top and the two sides, with no tunnelling, diffusion or count of equivalent paths. Where two fragments meet, a constant is per site, and is to be multiplied by both coverages. The adsorbate's atoms vibrate harmonically on a rigid slab, with imaginary modes and those under 50 cm⁻¹ raised to that, which understates the entropy of what is loosely bound.", "°C": [200, 300, 400], "forward": {"rev-vdW-DF2_zero_point_change_to_the_top_eV": -0.16, "rev-vdW-DF2_prefactor_over_the_top_at_300_°C_per_s": "4.7e+12", "log10_rate_constant_per_s": {"rev-vdW-DF2": [12.6, 12.6, 12.7], "r²SCAN+rVV10": [12.7, 12.7, 12.8], "optB88-vdW": [11.5, 11.7, 11.9], "RPBE": [11.8, 12.0, 12.1], "range": [1.2, 1.0, 0.9], "range_without_RPBE": [1.2, 1.0, 0.9]}}, "backward": {"rev-vdW-DF2_zero_point_change_to_the_top_eV": -0.01, "rev-vdW-DF2_prefactor_over_the_top_at_300_°C_per_s": "9.5e+12", "log10_rate_constant_per_s": {"rev-vdW-DF2": [7.4, 8.4, 9.1], "r²SCAN+rVV10": [7.3, 8.3, 9.1], "optB88-vdW": [7.4, 8.4, 9.1], "RPBE": [7.5, 8.5, 9.2], "range": [0.2, 0.2, 0.1], "range_without_RPBE": [0.1, 0.1, 0.0]}}}, "in_rev-vdW-DF2": {"apart": {"CCHCCHCHO*": "C to 3 Ru; C to 1 Ru (×3); C to 2 Ru; O to 1 Ru", "CCHCCHCO*": "C to 3 Ru (×2); C to 1 Ru (×2); C to 2 Ru; O to 1 Ru", "H*": "H to 3 Ru"}, "along_the_path": {"before": {"eV_against_the_top_on_the_structures_mesh": -0.11, "parting_C7–H8_Å": 1.19, "bonded": "C to 3 Ru (×2); C to 1 Ru (×2); C to 2 Ru; H to 1 Ru; O to 1 Ru"}, "top": {"eV_against_the_top_on_the_structures_mesh": 0.0, "parting_C7–H8_Å": 1.53, "bonded": "C to 3 Ru (×2); C to 1 Ru (×2); C to 2 Ru; H to 1 Ru; O to 1 Ru"}, "after": {"eV_against_the_top_on_the_structures_mesh": -0.56, "parting_C7–H8_Å": 2.95, "bonded": "C to 3 Ru (×2); C to 1 Ru (×2); C to 2 Ru; H to 3 Ru; O to 1 Ru"}}, "at_the_top": {"bonds_to_the_slab_Å": {"C1–Ru(s)": [2.0, 2.05, 2.06], "C2–Ru(s)": [2.19], "C4–Ru(s)": [2.08, 2.35, 2.52], "C5–Ru(s)": [2.23], "C7–Ru(s)": [2.15, 2.25], "H8–Ru(s)": [1.69], "O9–Ru(s)": [2.13]}, "own_bonds_Å": {"C1–C2": 1.45, "C2–H3": 1.1, "C2–C4": 1.46, "C4–C5": 1.45, "C5–H6": 1.1, "C5–C7": 1.45, "C7–O9": 1.3}, "bader_charge_e": -1.38, "bader_charges_e": {"C1": -0.5, "C2": -0.09, "H3": 0.06, "C4": -0.25, "C5": -0.1, "H6": 0.06, "C7": 0.51, "H8": -0.04, "O9": -1.03}, "work_function_eV": {"clean": 5.3, "with_it": 5.05}, "d_band_centre_of_the_bonded_atoms_when_clean_eV": -1.46, "largest_move_of_a_slab_atom_Å": 0.14, "wavenumbers_cm-1": "695i 179 204 262 324 333 409 449 459 469 484 525 578 609 644 801 827 1040 1056 1097 1119 1228 1262 1323 1755 2997 3009", "structure_Å": "C1 0.00 0.00 1.27; C2 1.17 -0.31 2.07; H3 1.11 -1.04 2.90; C4 2.46 0.24 1.67; C5 3.71 -0.34 2.15; H6 3.70 -1.13 2.90; C7 5.01 0.13 1.70; H8 5.06 1.66 1.74; O9 6.12 -0.45 2.07; Ru(s) 1.31 -0.93 -0.02; Ru(s) -0.09 1.59 0.06; Ru(s) -1.45 -0.90 0.13; Ru(s) 3.97 -0.91 0.01; Ru(s) 2.59 1.51 0.04; Ru(s) 5.30 1.50 0.08; Ru(s) 6.72 -0.87 0.08"}}, "run_times": ["a search for a fragment's poses with the learned potential PET-MAD (73 atoms): 220 s on 16 vCPUs (AMD EPYC).", "a search for a step's saddles with the learned potential PET-MAD (73 atoms): 714 s on 16 vCPUs (AMD EPYC).", "rev-vdW-DF2 search for a saddle and its ends in our DFT code, with the learned potential PET-MAD choosing the steps (73 atoms): 249 s on 16 vCPUs (AMD EPYC).", "rev-vdW-DF2 relaxation of a slab in our DFT code (64 atoms): 29 s on 16 vCPUs (AMD EPYC).", "rev-vdW-DF2 single point on a slab in our DFT code, with a search for lower electronic states, 3 runs (64 to 73 atoms): 16 to 310 s each on 16 vCPUs (AMD EPYC).", "r²SCAN+rVV10 single point on a slab in our DFT code, with a search for lower electronic states, 2 runs (64 to 73 atoms): 123 to 130 s each on 16 vCPUs (AMD EPYC).", "optB88-vdW single point on a slab in our DFT code, with a search for lower electronic states, 2 runs (64 to 73 atoms): 32 to 53 s each on 16 vCPUs (AMD EPYC).", "RPBE single point on a slab in our DFT code, with a search for lower electronic states, 2 runs (64 to 73 atoms): 24 to 38 s each on 16 vCPUs (AMD EPYC).", "searches for saddles and their ends with a learned potential, and not DFT (73 atoms): 23 s on one shared H100.", "rev-vdW-DF2 force constants of an adsorbate by finite differences in our DFT code, 2 runs (73 atoms): 281 to 365 s each on 16 vCPUs (AMD EPYC)."]}